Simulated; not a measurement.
{"formula": "MgSO4", "space_group": "Pnma", "property": "band gap under pressure", "method": {"name": "r²SCAN, from cells of slightly less and more volume with the shape and atoms relaxed, at 0 K", "program": "dft", "known_error": "In our tests of r²SCAN on nine mostly stiff crystals without moments, the gap's dE/d ln V was on average 1.0 eV from the measured one and its dE/dP 7 meV per GPa, though a soft crystal's error per GPa can be many times that."}, "notes": ["The remaining notes are on the crystal's structure and ground state.", "The gap in r²SCAN is typically 20 to 30% too narrow, by our tests."], "values": {"gap_slope_with_pressure_meV_per_GPa": 85.9, "gap_slope_with_log_volume_eV": -6.29, "least_direct_gap_slope_with_log_volume_eV": -6.42, "hydrostatic_bulk_modulus_GPa": 73.2}, "measured": ["Measured on MgSO4 (Cmcm): bulk modulus 64.11 GPa (neutron powder diffraction to 6.4 GPa at room temperature)."], "structure": {"cell": {"a": 8.611, "b": 6.66, "c": 4.756}, "sites": [["Mg", "4a", 0, 0, 0], ["S", "4c", 0.1788, 0.25, 0.476], ["O", "4c", 0.1244, 0.25, 0.7728], ["O", "4c", 0.3529, 0.25, 0.4613], ["O", "8d", 0.1249, 0.0674, 0.3367]], "relaxed_in": "r²SCAN", "starting_structure": "a measured one from the Crystallography Open Database"}, "ground_state": {"method": "r²SCAN", "program": "dft", "energy_above_hull_meV_per_atom": 5, "band_gap_eV": 6.64, "magnetic_order": "none"}, "notes_on_the_results": {"notes": ["With 2% less and more volume (steps of 0.02 in ln V), and the shape and atoms relaxed, the pressure changes by +1.53 and −1.40 GPa, which is a bulk modulus of 73.2 GPa. Each 1% of volume changes a by 0.13%, b by 0.50% and c by 0.37%.", "The r²SCAN gap changes by +126 meV when squeezed and by −126 meV when stretched, so dE/d ln V is −6.29 eV and dE/dP is 85.9 meV per GPa.", "The least direct gap changes by +126 meV when squeezed and by −131 meV when stretched, so its dE/d ln V is −6.42 eV and its dE/dP is 87.7 meV per GPa.", "The remaining notes are on the crystal's structure and ground state.", "The crystal lies 5 meV per atom above another structure of this formula, a measured one (COD 2300128) in space group Cmcm."]}, "run_times": {"this_property": ["r²SCAN relaxation in a fixed cell, 6 runs (24 atoms, 144 k-points): from 11 s (2 steps) to 19 s (5 steps) on 16 vCPUs (AMD EPYC), summing to 92 s.", "r²SCAN single point with band energies, 3 runs (24 atoms, 36 k-points, bands at 44 k-points): 8 to 11 s each on 16 vCPUs (AMD EPYC), summing to 27 s.", "Together these used 32 vCPU-minutes."]}}